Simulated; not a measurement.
{"formula": "AgIn2AsS2", "space_group": "I-4m2", "property": "doping limits", "method": {"name": "r²SCAN+rVV10 supercells of the charged native defects, at one k-point, corrected for their size, and set against HSE06's band edges", "program": "VASP 6.6.1, with our DFT code for the band edges and the permittivity, and pydefect 0.10.1 for the correction", "known_error": "Where two crystals' limits differed by 0.75 eV or more, the one with the lower value had reached the higher measured carrier density in 26 of 26 p-type pairs, mostly against three oxides, and 36 of 47 n-type ones, and in wide gaps the limits can be too hopeful by 0.7 eV or more."}, "notes": ["The limits are from vacancies of Ag, In, As and S; interstitial Ag, In, As and S; the antisites S on As, S on Ag, S on In, As on Ag, As on In, Ag on S, Ag on As, In on S, In on Ag, As on S, Ag on In and In on As. Net charges are in brackets, with any spin. With its electrons paired, each is taken at its usual charges, or, if it has none, at growing charges of both signs, up to one that is too great for it, and beyond 4 only as far as its ions' full charges lead. Unpaired electrons are tried where one of those states has a level for them. A listed state needn't be the defect's stable one anywhere in the gap, and at a high charge may include carriers that the host traps beside it. The supercell has 54 atoms, and its images lie 12.5 Å apart. There, at one mean-value k-point, away from Γ, VASP relaxed 107 defect structures with PBEsol, and then, with r²SCAN+rVV10, each defect's best at each charge that it held. A relaxation stops, often at its first step in the second functional, once it is predicted to gain under 4 meV more in the first or 8 meV in the second, and that gain is counted. One that runs out of steps may have up to 50 meV left. The size correction (after Kumagai and Oba) uses a static permittivity of 9.9 to 12.2 by axis, from our DFT code's perturbation theory with r²SCAN. That functional gives this crystal a direct gap of only 0.28 eV, so the permittivity is a rough one, from a coarse k-mesh that avoids the points of high symmetry.", "A limit is the Fermi level at which the first of these native defects costs nothing, and says nothing of whether a dopant dissolves or is shallow.", "The remaining notes are on the crystal's structure and ground state.", "r²SCAN+rVV10 puts Cu's and Ag's filled d levels too high, so such a compound's gap is typically 0.6 to 1.1 eV too narrow, and can close."], "caution": "Some of these results are doubtful; see the notes after them.", "values": {"host_band_gap_eV": 0.8, "p_type_limit_above_valence_band_eV": 0.51, "n_type_limit_below_conduction_band_eV": -0.57, "growth_for_these_limits": "the only one that competing phases leave"}, "structure": {"cell": {"a": 4.153, "c": 17.762}, "sites": [["Ag", "2a", 0, 0, 0], ["In", "4e", 0, 0, 0.3378], ["As", "2c", 0, 0.5, 0.25], ["S", "4f", 0, 0.5, 0.5826]], "relaxed_in": "r²SCAN+rVV10", "starting_structure": "a calculated one, made by putting other elements into a structure from the Materials Project or the Crystallography Open Database and relaxing it with the learned potential PET-OMat"}, "ground_state": {"method": "r²SCAN+rVV10", "program": "our DFT code", "energy_above_hull_meV_per_atom": 54, "magnetic_order": "none"}, "notes_on_the_results": {"notes": ["Aligned by the mean electrostatic potential, HSE06's valence-band top lies 0.35 eV below r²SCAN+rVV10's, and its conduction-band bottom 0.22 eV above r²SCAN+rVV10's, whose gap is 0.23 eV with the supercell's settings. The chemical potentials are bounded by the crystal's competing phases, calculated in our DFT code with r²SCAN+rVV10 at 0 K. Any lower form of its own formula is ignored. These energies put the crystal 54 meV per atom above its competing phases of other formulas, so it is taken as level with them, which narrows the chemical potentials' range or fixes them. No growth is in equilibrium with so unstable a crystal. Its own atoms' chemical potentials are on average 0.05 eV higher than those that are used, and one element's may be many times that, which could shift a limit either way.", "p-type limit: 0.51 eV, counted from the valence-band top into the gap. With the Fermi level there, In on Ag (2+) costs nothing. This is with chemical potentials, counted from the elements at 0 K, of 0.00 eV for Ag, −0.72 eV for In, 0.00 eV for As and −0.83 eV for S, in equilibrium with elemental Ag, elemental As, solid InAs from the Materials Project and solid AgIn₅S₈ from the Materials Project.", "In that growth, with the Fermi level at the valence-band top, the formation energies, in the order in which the donors would pin it, are −1.02 eV for In on Ag (2+), −0.44 eV for S on As (+), 0.22 eV for In on Ag (+, spin 1/2), 0.31 eV for interstitial Ag (+), 0.79 eV for As on Ag (2+), 1.70 eV for In on S (3+), 1.26 eV for the S vacancy (2+), 1.94 eV for interstitial As (3+), 1.45 eV for interstitial As (2+, spin 1/2), 1.79 eV for Ag on As (2+), 2.12 eV for In on S (2+, spin 1/2), 3.36 eV for interstitial In (3+), 1.14 eV for Ag on S (+), 1.19 eV for As on Ag (+, spin 1/2), 1.38 eV for In on S (+), 1.52 eV for interstitial In (+), 1.63 eV for interstitial As (+), 1.73 eV for the As vacancy (+), 2.36 eV for S on Ag (+), 2.47 eV for Ag on As (+, spin 1/2) and 2.87 eV for S on In (+). Where a defect costs more at a greater charge, by these energies it never takes that charge with the Fermi level in the gap. In on Ag (2+) has 4 S at 2.48 Å, where Ag had 4 S at 2.54 Å.", "n-type limit: −0.57 eV, counted from the conduction-band bottom into the gap, and so inside the band. Only with the Fermi level there would the Ag vacancy (−) cost nothing. This is in the same growth.", "In that growth, with the Fermi level at the conduction-band bottom, the formation energies, in the order in which the acceptors would pin it, are 0.57 eV for the Ag vacancy (−), 1.31 eV for Ag on In (2−), 0.66 eV for As on S (−), 2.54 eV for the In vacancy (3−), 1.82 eV for the S vacancy (2−), 3.44 eV for the As vacancy (3−), 1.22 eV for Ag on In (−, spin 1/2), 3.72 eV for Ag on S (3−), 2.70 eV for the In vacancy (2−, spin 1/2), 2.83 eV for the As vacancy (2−, spin 1/2), 1.42 eV for the S vacancy (−, spin 1/2), 6.19 eV for Ag on As (4−), 3.30 eV for Ag on S (2−, spin 1/2), 3.36 eV for Ag on As (2−), 1.68 eV for interstitial As (−), 5.07 eV for In on S (3−), 1.75 eV for the As vacancy (−), 3.51 eV for interstitial S (2−), 1.91 eV for Ag on S (−), 4.04 eV for In on As (2−), 6.17 eV for interstitial As (3−), 4.44 eV for interstitial As (2−, spin 1/2), 2.40 eV for In on S (−), 2.94 eV for Ag on As (−, spin 1/2), 3.21 eV for interstitial S (−, spin 1/2) and 3.43 eV for In on As (−, spin 1/2). Where a defect costs more at a greater charge, by these energies it never takes that charge with the Fermi level in the gap. Around the Ag vacancy (−), its 4 nearest S (at first 2.54 Å away) move about 0.15 Å inwards.", "The As vacancy (3+), the As vacancy (2+), interstitial In (2+), S on Ag (3+), S on Ag (2+), S on In (3+), S on In (2+), As on Ag (4+), As on Ag (3+), As on In (2+), As on In (+), Ag on S (3+), Ag on S (2+), Ag on As (4+), Ag on As (3+), In on S (5+) and In on S (4+) are left out, since each doesn't hold that charge here, and takes electrons from the valence band or from distant atoms. Ag on As (3−) and In on S (2−) are left out, since each doesn't hold that charge here, and gives electrons to the conduction band or to distant atoms. Whether a defect holds a charge was tested only in PBEsol or r²SCAN, so a state that is left out might be held with the Fermi level between r²SCAN's band edge and HSE06's. The n-type limit lies beyond r²SCAN's own band edge, so such a state could pin the Fermi level sooner. A hole or an electron in a wide orbital that is made of a band's own states is taken to move with that band's edge from r²SCAN to HSE06. The formation energies above include that change, which is 0.71 eV for interstitial In (3+), 0.35 eV for Ag on As (+, spin 1/2), 0.35 eV for In on S (2+, spin 1/2), 0.22 eV for In on Ag (+, spin 1/2), 0.22 eV for the As vacancy (2−, spin 1/2), 0.35 eV for the In vacancy (2−, spin 1/2), 0.43 eV for interstitial As (3−), 0.22 eV for Ag on S (2−, spin 1/2) and 0.43 eV for In on S (3−)."]}, "run_times": {"this_property": ["Our DFT code, r²SCAN single point, 2 runs (6 atoms): 6 s (64 k-points) and 10 s (243 k-points) on 4 vCPUs (Intel Xeon).", "Our DFT code, r²SCAN single point with band energies, 3 runs (6 atoms, 144 k-points): from 9 s (bands at 3 k-points) to 32 s (bands at 87 k-points) on 4 vCPUs, summing to 57 s.", "Our DFT code, HSE06 single point, 2 runs (6 atoms, 147 k-points): 35 to 60 s each on 16 vCPUs (AMD EPYC).", "Our DFT code, HSE06 single point with band energies (6 atoms, 147 k-points, bands at 3 k-points): 84 s on 16 vCPUs (AMD EPYC).", "Our DFT code, r²SCAN single point with band energies (6 atoms, 147 k-points, bands at 4 k-points): 7 s on 4 vCPUs (AMD EPYC).", "Our DFT code, r²SCAN DFPT permittivity and Born charges with their ground state (6 atoms, 64 k-points): 3.4 min on 4 vCPUs (AMD EPYC).", "Our DFT code, r²SCAN DFPT Γ-point phonons with their ground state (6 atoms, 64 k-points): 12 min on 4 vCPUs (AMD EPYC).", "pydefect, finite-size charge corrections, 154 runs: 2 to 3 s each on 4 vCPUs, summing to 5.5 min.", "Its runs, timed or not, include those on the perfect crystal, and any on an element, but not those behind its hull of competing phases."]}}